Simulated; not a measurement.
{"series": "the reactions of one bond (at Al175–O164, one of the stack's own Al–O bonds) in a stack of Al₂O₃ on 4H-SiC(0001), by the reagent", "what_changes": "the reagent", "about": "These values are gathered from the members' own records, and the series may have further members that aren't given here. A pair of members is compared in the methods that have both. The methods disagree on it if two put it in opposite orders, each by more than any stated margin, and it's otherwise too close to tell if one is within that margin. Signs are counted likewise. A percentage is null where the mean size is within the margin. Agreement between methods doesn't show that they're right.", "quantities": [{"quantity": "the barrier from the start, in eV", "methods_and_checks": ["Plane-wave PAW DFT, with waves that fade out about a cutoff of 510 eV and end at 561, the one k-point (¼, ¼, ¼) and 0.01 eV of Gaussian smearing. A learned potential proposed each route, and r²SCAN and HSE06 each relaxed its ends and its elastic band, unless a member's note says otherwise. The other hybrids are single points on HSE06's path, and the other functionals on r²SCAN's. Each member has its own lowest route, so the partner atoms can differ, as well as what the series changes. A route has a start and an end. Each is this route's own local minimum, with the reactants or the products side by side, and their lowest form can lie well under it. Against 10 measured activation energies of H₂'s reaction with dangling bonds and of the H's loss, with zero-point terms, HSE06 was 0.35 eV off on average (16% of their size). That missed our marks, but beat predicting no change between like cases. The others' mean misses were: HISS 0.36 eV (17%), r²SCAN 0.39 eV (18%). At the Si and Ge of a channel, its barriers counted from H₂ in the gas were on average 0.33 eV too low (21%), and its energies to free an H atom 0.48 eV too high (18%). Some of the measured barriers count from H₂ dissolved in the oxide, which could move that first error by 0.1 eV (6%) either way. Those are all in Si, SiGe, SiC or SiO₂, and no other material's, passivant's or step's energy was checked. On Al₂O₃ on 4H-SiC(0001): The disorder of so small a cell leaves a built-in field of about 0.9 V/nm in the film, in HSE06, which shifts its levels with depth."], "members": [{"member": "H₂", "note": "The step is Al–O + H₂ → Al–H + H–O. In HSE06 and r²SCAN no part of the molecule ends on the bond's own Al175.", "HSE06": 1.24, "HISS": 1.38, "r²SCAN": 1.23, "r²SCAN+rVV10": 1.21, "RPBE": 1.14}, {"member": "H₂O", "note": "The step is Al–O + H₂O → Al–OH + H–O. In HSE06 and r²SCAN the program warned that an end may lie above its minimum, which would make the barrier from it too low. An H lies between its bonds at only one of HSE06's and r²SCAN's tops. So r²SCAN's zero-point terms may not suit the hybrids' barriers, and neither the hybrids' rates nor an isotope ratio is given.", "HSE06": 1.26, "HISS": 1.32, "r²SCAN": 1.22, "r²SCAN+rVV10": 1.22, "RPBE": 1.17}], "agreement": {"margin": 0.05, "all methods": {"on_each_member's_sign": {"agree": 2, "disagree": 0}, "on_each_pair's_order": {"agree": 0, "disagree": 0, "too_close_to_tell": 1}}, "HISS against HSE06": {"on_each_member's_sign": {"agree": 2, "disagree": 0}, "on_each_pair's_order": {"agree": 0, "disagree": 0, "too_close_to_tell": 1}, "mean_difference": 0.1, "mean_absolute_difference_as_percent_of_the_mean_size": 8.0, "mean_absolute_difference_in_changes_between_members_as_percent_of_their_mean_size": null}, "r²SCAN against HSE06": {"on_each_member's_sign": {"agree": 2, "disagree": 0}, "on_each_pair's_order": {"agree": 0, "disagree": 0, "too_close_to_tell": 1}, "mean_difference": -0.025, "mean_absolute_difference_as_percent_of_the_mean_size": 2.0, "mean_absolute_difference_in_changes_between_members_as_percent_of_their_mean_size": null}, "r²SCAN+rVV10 against HSE06": {"on_each_member's_sign": {"agree": 2, "disagree": 0}, "on_each_pair's_order": {"agree": 0, "disagree": 0, "too_close_to_tell": 1}, "mean_difference": -0.035, "mean_absolute_difference_as_percent_of_the_mean_size": 2.8, "mean_absolute_difference_in_changes_between_members_as_percent_of_their_mean_size": null}, "RPBE against HSE06": {"on_each_member's_sign": {"agree": 2, "disagree": 0}, "on_each_pair's_order": {"agree": 0, "disagree": 0, "too_close_to_tell": 1}, "mean_difference": -0.095, "mean_absolute_difference_as_percent_of_the_mean_size": 7.6, "mean_absolute_difference_in_changes_between_members_as_percent_of_their_mean_size": null}}}, {"quantity": "the reverse barrier, in eV", "methods_and_checks": ["Plane-wave PAW DFT, with waves that fade out about a cutoff of 510 eV and end at 561, the one k-point (¼, ¼, ¼) and 0.01 eV of Gaussian smearing. A learned potential proposed each route, and r²SCAN and HSE06 each relaxed its ends and its elastic band, unless a member's note says otherwise. The other hybrids are single points on HSE06's path, and the other functionals on r²SCAN's. Each member has its own lowest route, so the partner atoms can differ, as well as what the series changes. A route has a start and an end. Each is this route's own local minimum, with the reactants or the products side by side, and their lowest form can lie well under it. Against 10 measured activation energies of H₂'s reaction with dangling bonds and of the H's loss, with zero-point terms, HSE06 was 0.35 eV off on average (16% of their size). That missed our marks, but beat predicting no change between like cases. The others' mean misses were: HISS 0.36 eV (17%), r²SCAN 0.39 eV (18%). At the Si and Ge of a channel, its barriers counted from H₂ in the gas were on average 0.33 eV too low (21%), and its energies to free an H atom 0.48 eV too high (18%). Some of the measured barriers count from H₂ dissolved in the oxide, which could move that first error by 0.1 eV (6%) either way. Those are all in Si, SiGe, SiC or SiO₂, and no other material's, passivant's or step's energy was checked. On Al₂O₃ on 4H-SiC(0001): The disorder of so small a cell leaves a built-in field of about 0.9 V/nm in the film, in HSE06, which shifts its levels with depth."], "members": [{"member": "H₂", "note": "The step is Al–O + H₂ → Al–H + H–O. In HSE06 and r²SCAN no part of the molecule ends on the bond's own Al175.", "HSE06": 0.43, "HISS": 0.5, "r²SCAN": 0.35, "r²SCAN+rVV10": 0.34, "RPBE": 0.3}, {"member": "H₂O", "note": "The step is Al–O + H₂O → Al–OH + H–O. In HSE06 and r²SCAN the program warned that an end may lie above its minimum, which would make the barrier from it too low. An H lies between its bonds at only one of HSE06's and r²SCAN's tops. So r²SCAN's zero-point terms may not suit the hybrids' barriers, and neither the hybrids' rates nor an isotope ratio is given.", "HSE06": 0.19, "HISS": 0.19, "r²SCAN": 0.21, "r²SCAN+rVV10": 0.22, "RPBE": 0.37}], "agreement": {"margin": 0.05, "all methods": {"on_each_member's_sign": {"agree": 2, "disagree": 0}, "on_each_pair's_order": {"agree": 0, "disagree": 1}}, "HISS against HSE06": {"on_each_member's_sign": {"agree": 2, "disagree": 0}, "on_each_pair's_order": {"agree": 1, "disagree": 0}, "mean_difference": 0.035, "mean_absolute_difference_as_percent_of_the_mean_size": 11.3, "mean_absolute_difference_in_changes_between_members_as_percent_of_their_mean_size": 29.2}, "r²SCAN against HSE06": {"on_each_member's_sign": {"agree": 2, "disagree": 0}, "on_each_pair's_order": {"agree": 1, "disagree": 0}, "mean_difference": -0.03, "mean_absolute_difference_as_percent_of_the_mean_size": 16.1, "mean_absolute_difference_in_changes_between_members_as_percent_of_their_mean_size": 41.7}, "r²SCAN+rVV10 against HSE06": {"on_each_member's_sign": {"agree": 2, "disagree": 0}, "on_each_pair's_order": {"agree": 1, "disagree": 0}, "mean_difference": -0.03, "mean_absolute_difference_as_percent_of_the_mean_size": 19.4, "mean_absolute_difference_in_changes_between_members_as_percent_of_their_mean_size": 50.0}, "RPBE against HSE06": {"on_each_member's_sign": {"agree": 2, "disagree": 0}, "on_each_pair's_order": {"agree": 0, "disagree": 1}, "mean_difference": 0.025, "mean_absolute_difference_as_percent_of_the_mean_size": 50.0, "mean_absolute_difference_in_changes_between_members_as_percent_of_their_mean_size": 129.2}}}, {"quantity": "the reaction energy, in eV", "methods_and_checks": ["Plane-wave PAW DFT, with waves that fade out about a cutoff of 510 eV and end at 561, the one k-point (¼, ¼, ¼) and 0.01 eV of Gaussian smearing. A learned potential proposed each route, and r²SCAN and HSE06 each relaxed its ends and its elastic band, unless a member's note says otherwise. The other hybrids are single points on HSE06's path, and the other functionals on r²SCAN's. Each member has its own lowest route, so the partner atoms can differ, as well as what the series changes. A route has a start and an end. Each is this route's own local minimum, with the reactants or the products side by side, and their lowest form can lie well under it. Against 10 measured activation energies of H₂'s reaction with dangling bonds and of the H's loss, with zero-point terms, HSE06 was 0.35 eV off on average (16% of their size). That missed our marks, but beat predicting no change between like cases. The others' mean misses were: HISS 0.36 eV (17%), r²SCAN 0.39 eV (18%). At the Si and Ge of a channel, its barriers counted from H₂ in the gas were on average 0.33 eV too low (21%), and its energies to free an H atom 0.48 eV too high (18%). Some of the measured barriers count from H₂ dissolved in the oxide, which could move that first error by 0.1 eV (6%) either way. Those are all in Si, SiGe, SiC or SiO₂, and no other material's, passivant's or step's energy was checked. On Al₂O₃ on 4H-SiC(0001): The disorder of so small a cell leaves a built-in field of about 0.9 V/nm in the film, in HSE06, which shifts its levels with depth."], "members": [{"member": "H₂", "note": "The step is Al–O + H₂ → Al–H + H–O. In HSE06 and r²SCAN no part of the molecule ends on the bond's own Al175.", "HSE06": 0.82, "HISS": 0.88, "r²SCAN": 0.88, "r²SCAN+rVV10": 0.86, "RPBE": 0.84}, {"member": "H₂O", "note": "The step is Al–O + H₂O → Al–OH + H–O. In HSE06 and r²SCAN the program warned that an end may lie above its minimum, which would make the barrier from it too low. An H lies between its bonds at only one of HSE06's and r²SCAN's tops. So r²SCAN's zero-point terms may not suit the hybrids' barriers, and neither the hybrids' rates nor an isotope ratio is given.", "HSE06": 1.07, "HISS": 1.12, "r²SCAN": 1.0, "r²SCAN+rVV10": 1.0, "RPBE": 0.8}], "agreement": {"margin": 0.05, "all methods": {"on_each_member's_sign": {"agree": 2, "disagree": 0}, "on_each_pair's_order": {"agree": 0, "disagree": 0, "too_close_to_tell": 1}}, "HISS against HSE06": {"on_each_member's_sign": {"agree": 2, "disagree": 0}, "on_each_pair's_order": {"agree": 1, "disagree": 0}, "mean_difference": 0.055, "mean_absolute_difference_as_percent_of_the_mean_size": 5.8, "mean_absolute_difference_in_changes_between_members_as_percent_of_their_mean_size": 4.0}, "r²SCAN against HSE06": {"on_each_member's_sign": {"agree": 2, "disagree": 0}, "on_each_pair's_order": {"agree": 1, "disagree": 0}, "mean_difference": -0.005, "mean_absolute_difference_as_percent_of_the_mean_size": 6.9, "mean_absolute_difference_in_changes_between_members_as_percent_of_their_mean_size": 52.0}, "r²SCAN+rVV10 against HSE06": {"on_each_member's_sign": {"agree": 2, "disagree": 0}, "on_each_pair's_order": {"agree": 1, "disagree": 0}, "mean_difference": -0.015, "mean_absolute_difference_as_percent_of_the_mean_size": 5.8, "mean_absolute_difference_in_changes_between_members_as_percent_of_their_mean_size": 44.0}, "RPBE against HSE06": {"on_each_member's_sign": {"agree": 2, "disagree": 0}, "on_each_pair's_order": {"agree": 0, "disagree": 0, "too_close_to_tell": 1}, "mean_difference": -0.125, "mean_absolute_difference_as_percent_of_the_mean_size": 15.3, "mean_absolute_difference_in_changes_between_members_as_percent_of_their_mean_size": 116.0}}}, {"quantity": "the top's height over the separated reactants, with the site neutral, any molecule in the gas and any carrier at the band edge of 4H-SiC, in eV", "methods_and_checks": ["Plane-wave PAW DFT, with waves that fade out about a cutoff of 510 eV and end at 561, the one k-point (¼, ¼, ¼) and 0.01 eV of Gaussian smearing. A learned potential proposed each route, and r²SCAN and HSE06 each relaxed its ends and its elastic band, unless a member's note says otherwise. The other hybrids are single points on HSE06's path, and the other functionals on r²SCAN's. Each member has its own lowest route, so the partner atoms can differ, as well as what the series changes. A route has a start and an end. Each is this route's own local minimum, with the reactants or the products side by side, and their lowest form can lie well under it. Against 10 measured activation energies of H₂'s reaction with dangling bonds and of the H's loss, with zero-point terms, HSE06 was 0.35 eV off on average (16% of their size). That missed our marks, but beat predicting no change between like cases. The others' mean misses were: HISS 0.36 eV (17%), r²SCAN 0.39 eV (18%). At the Si and Ge of a channel, its barriers counted from H₂ in the gas were on average 0.33 eV too low (21%), and its energies to free an H atom 0.48 eV too high (18%). Some of the measured barriers count from H₂ dissolved in the oxide, which could move that first error by 0.1 eV (6%) either way. Those are all in Si, SiGe, SiC or SiO₂, and no other material's, passivant's or step's energy was checked. On Al₂O₃ on 4H-SiC(0001): The disorder of so small a cell leaves a built-in field of about 0.9 V/nm in the film, in HSE06, which shifts its levels with depth."], "members": [{"member": "H₂", "note": "The step is Al–O + H₂ → Al–H + H–O. In HSE06 and r²SCAN no part of the molecule ends on the bond's own Al175.", "HSE06": 1.87, "HISS": 1.94, "r²SCAN": 1.82, "r²SCAN+rVV10": 1.68, "RPBE": 2.21}, {"member": "H₂O", "note": "The step is Al–O + H₂O → Al–OH + H–O. In HSE06 and r²SCAN the program warned that an end may lie above its minimum, which would make the barrier from it too low. An H lies between its bonds at only one of HSE06's and r²SCAN's tops. So r²SCAN's zero-point terms may not suit the hybrids' barriers, and neither the hybrids' rates nor an isotope ratio is given.", "HSE06": 1.09, "HISS": 1.0, "r²SCAN": 0.82, "r²SCAN+rVV10": 0.58, "RPBE": 1.74}], "agreement": {"margin": 0.05, "all methods": {"on_each_member's_sign": {"agree": 2, "disagree": 0}, "on_each_pair's_order": {"agree": 1, "disagree": 0}}, "HISS against HSE06": {"on_each_member's_sign": {"agree": 2, "disagree": 0}, "on_each_pair's_order": {"agree": 1, "disagree": 0}, "mean_difference": -0.01, "mean_absolute_difference_as_percent_of_the_mean_size": 5.4, "mean_absolute_difference_in_changes_between_members_as_percent_of_their_mean_size": 20.5}, "r²SCAN against HSE06": {"on_each_member's_sign": {"agree": 2, "disagree": 0}, "on_each_pair's_order": {"agree": 1, "disagree": 0}, "mean_difference": -0.16, "mean_absolute_difference_as_percent_of_the_mean_size": 10.8, "mean_absolute_difference_in_changes_between_members_as_percent_of_their_mean_size": 28.2}, "r²SCAN+rVV10 against HSE06": {"on_each_member's_sign": {"agree": 2, "disagree": 0}, "on_each_pair's_order": {"agree": 1, "disagree": 0}, "mean_difference": -0.35, "mean_absolute_difference_as_percent_of_the_mean_size": 23.6, "mean_absolute_difference_in_changes_between_members_as_percent_of_their_mean_size": 41.0}, "RPBE against HSE06": {"on_each_member's_sign": {"agree": 2, "disagree": 0}, "on_each_pair's_order": {"agree": 1, "disagree": 0}, "mean_difference": 0.495, "mean_absolute_difference_as_percent_of_the_mean_size": 33.4, "mean_absolute_difference_in_changes_between_members_as_percent_of_their_mean_size": 39.7}}}]}